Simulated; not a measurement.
{"formula": "FeCoGe4", "space_group": "Cmmm", "property": "surface energy and work function", "of": {"face": "(1 0 0)", "termination": "Ge, with FeCoGe2 at 1.77 Å beneath it as cut"}, "method": {"name": "r²SCAN on a slab", "program": "dft"}, "notes": ["The cut breaks 8.2 Fe–Ge (2.29 Å) bonds per nm², for the two new faces together.", "The slab is bare and stoichiometric. A learned potential (PET-OMat) chose its cut and starting positions, from which r²SCAN relaxed it.", "The remaining notes are on the crystal's structure and ground state.", "r²SCAN puts the magnetic metals Cr, Fe and Co too low in energy beside many of their compounds, so one that has been made can seem unstable, most of all where that element is among its competing phases.", "r²SCAN can give a metal moments that are too large, or that the real one lacks, and can choose the wrong order."], "caution": "Some of these results are doubtful; see the notes after them.", "values": {"surface_energy_J_per_m2": null, "work_function_eV": null}, "structure": {"cell": {"a": 8.13, "b": 8.111, "c": 3.019}, "sites": [["Fe", "2a", 0, 0, 0], ["Co", "2c", 0.5, 0, 0.5], ["Ge", "4g", 0.2818, 0, 0], ["Ge", "4j", 0, 0.2167, 0.5]], "relaxed_in": "r²SCAN", "starting_structure": "a calculated one from the Alexandria database", "slab": {"atoms": 36, "thickness_A": 12.2, "surface_cell": {"a": 6.04, "b": 8.11, "gamma": 90.0}}}, "ground_state": {"method": "r²SCAN", "program": "dft", "energy_above_hull_meV_per_atom": 191, "magnetic_order": "ferromagnetic"}, "notes_on_the_results": {"notes": ["Those differ slightly, which adds to the error of any difference between the runs, and can by itself fail a check.", "The slab, or the cell that it's set against, may not have kept the crystal's state of spins and orbitals. So its figures are unreliable, and none is given as a value."], "on_the_method": {"known_error": "None applies, since it gives no value."}}, "run_times": {"this_property": ["The learned potential PET-OMat, first guess at the structure, which DFT may not use (6 atoms): 8 s on 4 vCPUs (AMD EPYC).", "The learned potential PET-OMat, screening and relaxations of candidate slabs, 3 runs (at most 96 atoms): from 50 s (1 face) to 4.2 min (13 faces) on 16 vCPUs (Intel Xeon), summing to 6.1 min.", "r²SCAN relaxation in a fixed cell, 4 runs (spin-polarised, cell with vacuum): from 42 s (12 atoms, 84 k-points, 6 steps) to 1.7 min (24 atoms, 48 k-points, 7 steps) on 16 vCPUs (AMD EPYC), summing to 5.7 min.", "r²SCAN single point, 10 runs (spin-polarised): from 29 s (6 atoms, 2,160 k-points) to 1.9 min (24 atoms, 90 k-points, cell with vacuum) on 16 vCPUs (AMD EPYC), summing to 10 min.", "r²SCAN relaxation in a fixed cell, with its SCF unconverged (24 atoms, 42 k-points, spin-polarised, cell with vacuum, 3 steps): 19 min on 16 vCPUs (AMD EPYC).", "r²SCAN relaxation in a fixed cell (24 atoms, 42 k-points, spin-polarised, cell with vacuum, 25 steps): 71 min on 32 vCPUs (AMD EPYC).", "Together these used 49 vCPU-hours.", "These runs were for 5 cuts of its faces together."]}}